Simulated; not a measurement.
{"formula": "C14H14N2O4", "space_group": "P-1", "property": "relaxed structure and formation energy", "method": {"name": "r²SCAN+rVV10", "program": "dft", "known_error": "On molecular and organic crystals with hydrogen in our tests, none with a Hubbard U, it put 14 formation energies 0.1 eV per atom below their measured enthalpies, and made volumes 5% too small, on average. Its competing phases and elements may have used any of our builds. Put on one zero, their energies agreed within 0.13 meV per atom in nine of ten, but about one magnetic run in fifty ended in another state."}, "notes": ["A learned potential took the relaxation's first steps, and DFT finished it. No distortion of lower symmetry was looked for, except any that an order of spins or orbitals brings, so the crystal may be unstable against one.", "The hull is built from a list of measured and predicted phases of these elements, in the same method. Most of those were relaxed by a learned potential and then loosely by DFT, which in a few left the potential's cell as it was.", "The formation energy leaves out zero-point energy, which matters with so much hydrogen.", "The cohesive energy is relative to free atoms, and not to free molecules.", "An organic compound can lie far above the hull and still keep, since its bonds change only over high barriers.", "The groups are judged by their atoms' distances, and leave out bonds to metals.", "A label such as C1 counts that element's sites, in the structure's order.", "The formation energy is relative to graphite, H₂ molecules, O₂ molecules and N₂ molecules.", "Our list of phases has no other structure of this formula, so none was compared.", "In a crystal of molecules, the gap in r²SCAN+rVV10 was typically 35 to 45% narrower than by G₀W₀ in our tests."], "values": {"formation_energy_eV_per_atom": -0.292, "energy_above_hull_meV_per_atom": 174, "cohesive_energy_eV_per_atom": 5.05, "band_gap_eV": 3.16, "gap_is_direct": false, "least_direct_gap_eV": 3.18, "density_g_per_cm3": 1.55, "volume_Å3_per_atom": 8.64, "magnetic_order": "none", "covalent_groups_of_non_metals_per_formula_unit": {"C4H6O4": 1, "C10H8N2": 1}, "dimensions_of_bonding": 0, "is_polar": false, "nearest_neighbours_Å": {"H–O": 1.05, "C–H": 1.08, "C–O": 1.22, "C–N": 1.33, "C–C": 1.38}, "neighbours": {"C1": "2 H at 1.09 and 1.10 Å (106° apart) and 2 C at 1.51 Å (C–C–C 113°)", "C2": "3 C (2 at 1.40 and 1 at 1.48 Å)", "C3 and C4": "1 H at 1.08 Å and 2 C at 1.38 to 1.40 Å (C–C–C 119°)", "C5": "2 O at 1.22 and 1.32 Å (124° apart) and 1 C at 1.51 Å", "C6 and C7": "1 H at 1.08 to 1.09 Å, 1 N at 1.33 to 1.34 Å and 1 C at 1.38 Å (N–C–C 123°)", "H1, H2, H3, H4, H5 and H6": "1 C at 1.08 to 1.10 Å", "H7": "1 O at 1.05 Å, facing 1 N at 1.54 Å (O–H···N 172°)", "O1": "1 C at 1.22 Å", "O2": "1 H at 1.05 Å and 1 C at 1.32 Å", "N": "2 C at 1.33 and 1.34 Å (118° apart)"}, "lowest_mixture_of_other_formulas": [{"formula": "NH3·H2O", "space_group": "Pbca", "share_of_atoms": 0.412, "formation_energy_eV_per_atom": -0.675}, {"formula": "C", "share_of_atoms": 0.412}, {"formula": "H2O", "space_group": "R-3", "share_of_atoms": 0.176, "formation_energy_eV_per_atom": -1.067, "structure_is_from": "the Materials Project"}], "energy_above_that_mixture_meV_per_atom": 174}, "measured": ["Measured at 120 K: a = 5.413 Å, b = 6.008 Å, c = 9.953 Å, α = 87.70°, β = 84.94° and γ = 73.56° (Crystal Growth & Design, 2014; COD 4511618). The relaxed volume is 5.0% smaller. In the measured cell, the relaxed fractional coordinates put every atom but H within 0.05 Å of its measured place, and every H within 0.16 Å. A measured place of H is often rough, above all where it was found with X-rays, which hardly see H and put it too near the atom that it is bonded to.", "Measured: volume 9.09 Å³/atom (120 K, diffraction)."], "structure": {"cell": {"a": 5.29, "b": 5.918, "c": 9.878, "alpha": 87.99, "beta": 83.43, "gamma": 72.97}, "sites": [["C", "2i", 0.0667, 0.0966, 0.4889], ["C", "2i", 0.0802, 0.5336, 0.048], ["C", "2i", 0.1225, 0.4159, 0.1723], ["C", "2i", 0.1978, 0.7158, 0.0181], ["C", "2i", 0.221, 0.1188, 0.6043], ["C", "2i", 0.2804, 0.4791, 0.2577], ["C", "2i", 0.3486, 0.7695, 0.111], ["H", "2i", 0.0334, 0.2769, 0.2046], ["H", "2i", 0.0785, 0.7318, 0.5257], ["H", "2i", 0.178, 0.8145, 0.9236], ["H", "2i", 0.2048, 0.0644, 0.3957], ["H", "2i", 0.3211, 0.3899, 0.354], ["H", "2i", 0.4418, 0.9102, 0.0924], ["H", "2i", 0.4435, 0.2995, 0.6633], ["O", "2i", 0.2345, -0.0014, 0.7079], ["O", "2i", 0.3423, 0.2843, 0.5804], ["N", "2i", 0.3914, 0.6529, 0.2281]], "relaxed_in": "r²SCAN+rVV10", "before_relaxation": {"source": "a measured one from the Crystallography Open Database", "space_group": "P-1", "cell": {"a": 5.413, "b": 6.008, "c": 9.953, "alpha": 87.7, "beta": 84.94, "gamma": 73.56}, "sites": [["C", "2i", 0.0661, 0.0953, 0.4894], ["C", "2i", 0.081, 0.5319, 0.0476], ["C", "2i", 0.1275, 0.4166, 0.1706], ["C", "2i", 0.1959, 0.7115, 0.0172], ["C", "2i", 0.216, 0.1174, 0.6059], ["C", "2i", 0.2859, 0.479, 0.2555], ["C", "2i", 0.3483, 0.7639, 0.109], ["H", "2i", 0.051, 0.279, 0.204], ["H", "2i", 0.055, 0.75, 0.525], ["H", "2i", 0.182, 0.795, 0.93], ["H", "2i", 0.192, 0.072, 0.4093], ["H", "2i", 0.319, 0.398, 0.341], ["H", "2i", 0.432, 0.89, 0.089], ["H", "2i", 0.435, 0.282, 0.666], ["O", "2i", 0.228, 0.0015, 0.7088], ["O", "2i", 0.3348, 0.2818, 0.5823], ["N", "2i", 0.3944, 0.6501, 0.2265]]}}, "notes_on_the_results": {"notes": ["The strongest bonds, judged by their lengths, form separate C₁₀H₈N₂ and C₄H₆O₄ groups, and the shortest contact between those is H–N at 1.54 Å. Between atoms other than H it is O–N at 2.58 Å.", "No moments survive from a start with parallel spins.", "The band gap is indirect, from a point near k = (−0.31, 0.33, 0.08) to the zone-boundary point k = (0.5, 0.5, 0.5). The least direct gap lies at the zone-boundary point k = (0.5, 0.5, 0.5). Here k is in the reciprocal axes of the conventional cell."]}, "run_times": {"relaxation_and_ground_state": ["The learned potential PET-MAD, first guess at the structure, which DFT may not use (34 atoms): 42 s on 4 vCPUs (AMD EPYC).", "r²SCAN+rVV10 single point (34 atoms, 32 k-points, spin-polarised): 5 s on 16 vCPUs (AMD EPYC).", "r²SCAN+rVV10 relaxation, 3 runs (34 atoms): from 7 s (32 k-points, 2 steps) to 24 s (32 k-points, 14 steps) on 16 vCPUs (Intel Xeon), summing to 49 s.", "r²SCAN+rVV10 single point with band energies, 3 runs (34 atoms, 32 k-points): from 3 s (bands at 46 k-points) to 14 s (bands at 143 k-points) on 16 vCPUs, summing to 23 s.", "Together these used 23 vCPU-minutes."]}}